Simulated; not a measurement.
{"series": "H on O in ZnO", "what_changes": "the dopant's concentration, and with it the shape of its ordered array", "about": "These values are gathered from the members' own records, and the series may have further members that aren't given here. A pair of members is compared in the methods that have both. The methods disagree on it if two put it in opposite orders, each by more than any stated margin, and it's otherwise too close to tell if one is within that margin. Signs are counted likewise. A percentage is null where the mean size is within the margin. Agreement between methods doesn't show that they're right.", "quantities": [{"quantity": "free electrons for each dopant, with holes negative", "methods_and_checks": ["Plane-wave PAW calculations in VASP 6.6.1 (our patched build) of ordered supercells with the undoped lattice, on r²SCAN's structures (with rVV10 in a layered host), with no spin–orbit coupling. Our own script unfolds their bands onto the host's."], "members": [{"member": "1.39% of the O sites (5.9×10²⁰ cm⁻³)", "r²SCAN": 1.0, "TASK": 1.0, "LAK": 1.0}, {"member": "2.08% of the O sites (8.8×10²⁰ cm⁻³)", "note": "Another site or form lies close, and the other methods might prefer it.", "HSE06": 1.0, "r²SCAN": 1.0, "TASK": 1.0, "LAK": 1.0}, {"member": "2.78% of the O sites (1.2×10²¹ cm⁻³)", "note": "Another site or form lies close, and the other methods might prefer it.", "HSE06": 1.0, "r²SCAN": 1.0, "TASK": 1.0, "LAK": 1.0}, {"member": "6.25% of the O sites (2.6×10²¹ cm⁻³)", "note": "Another site or form lies close, and the other methods might prefer it. In HSE06, r²SCAN, TASK and LAK its effect on the Fermi level is uncertain. In HSE06, r²SCAN, TASK and LAK it mixes so much with the band that its mass is rough.", "HSE06": 1.0, "r²SCAN": 1.0, "TASK": 1.0, "LAK": 1.0}], "agreement": {"margin": 0.15, "all methods": {"on_each_member's_sign": {"agree": 4, "disagree": 0}, "on_each_pair's_order": {"agree": 0, "disagree": 0, "too_close_to_tell": 6}}, "TASK against r²SCAN": {"on_each_member's_sign": {"agree": 4, "disagree": 0}, "on_each_pair's_order": {"agree": 0, "disagree": 0, "too_close_to_tell": 6}, "mean_difference": 0.0, "mean_absolute_difference_as_percent_of_the_mean_size": 0.0, "mean_absolute_difference_in_changes_between_members_as_percent_of_their_mean_size": null}, "LAK against r²SCAN": {"on_each_member's_sign": {"agree": 4, "disagree": 0}, "on_each_pair's_order": {"agree": 0, "disagree": 0, "too_close_to_tell": 6}, "mean_difference": 0.0, "mean_absolute_difference_as_percent_of_the_mean_size": 0.0, "mean_absolute_difference_in_changes_between_members_as_percent_of_their_mean_size": null}, "HSE06 against r²SCAN": {"on_each_member's_sign": {"agree": 3, "disagree": 0}, "on_each_pair's_order": {"agree": 0, "disagree": 0, "too_close_to_tell": 3}, "mean_difference": 0.0, "mean_absolute_difference_as_percent_of_the_mean_size": 0.0, "mean_absolute_difference_in_changes_between_members_as_percent_of_their_mean_size": null}}}, {"quantity": "the change in the gap between the host's band edges, at the undoped lattice, in eV", "methods_and_checks": ["Plane-wave PAW calculations in VASP 6.6.1 (our patched build) of ordered supercells with the undoped lattice, on r²SCAN's structures (with rVV10 in a layered host), with no spin–orbit coupling. Our own script unfolds their bands onto the host's. None of these functionals has the carriers' dynamical screening, which narrows a real doped crystal's gap, and only the hybrid has part of their exchange. The gap's narrowing by carriers missed our check: for Si in β-Ga₂O₃ and Zn in GaAs, HSE06 gave only about 12% of that inferred from measurements, and the meta-GGAs about 5%. For 11 isovalent dopants in tetrahedral hosts and In₂O₃, HSE06's change of gap, with the lattice free, always had the measured sign, and a median error of 0.02 eV, or 18% (15 to 34% in the meta-GGAs). It missed our check on the differences between one host's dopants. The array's shape matters. For 147 dopants in two shapes of cell, scaled to one concentration, r²SCAN's change of gap differed by a median of 0.012 eV (28% of it), and for one in ten by over 0.04 eV, or more than its own size. The edges are the host's own, at Γ and at Γ, and each is the mean of any states that the dopant splits, at one k-point of the cell. Its own states, a split-off one or another valley may lie further into the gap."], "members": [{"member": "1.39% of the O sites (5.9×10²⁰ cm⁻³)", "r²SCAN": 0.115, "TASK": 0.082, "LAK": 0.113}, {"member": "2.08% of the O sites (8.8×10²⁰ cm⁻³)", "note": "Another site or form lies close, and the other methods might prefer it.", "HSE06": 0.081, "r²SCAN": 0.172, "TASK": 0.122, "LAK": 0.168}, {"member": "2.78% of the O sites (1.2×10²¹ cm⁻³)", "note": "Another site or form lies close, and the other methods might prefer it.", "HSE06": 0.112, "r²SCAN": 0.215, "TASK": 0.15, "LAK": 0.21}, {"member": "6.25% of the O sites (2.6×10²¹ cm⁻³)", "note": "Another site or form lies close, and the other methods might prefer it. In HSE06, r²SCAN, TASK and LAK its effect on the Fermi level is uncertain. In HSE06, r²SCAN, TASK and LAK it mixes so much with the band that its mass is rough.", "HSE06": 0.25, "r²SCAN": 0.418, "TASK": 0.316, "LAK": 0.415}], "agreement": {"margin": 0.01, "all methods": {"on_each_member's_sign": {"agree": 4, "disagree": 0}, "on_each_pair's_order": {"agree": 6, "disagree": 0}}, "TASK against r²SCAN": {"on_each_member's_sign": {"agree": 4, "disagree": 0}, "on_each_pair's_order": {"agree": 6, "disagree": 0}, "mean_difference": -0.0625, "mean_absolute_difference_as_percent_of_the_mean_size": 27.2, "mean_absolute_difference_in_changes_between_members_as_percent_of_their_mean_size": 23.3}, "LAK against r²SCAN": {"on_each_member's_sign": {"agree": 4, "disagree": 0}, "on_each_pair's_order": {"agree": 6, "disagree": 0}, "mean_difference": -0.0035, "mean_absolute_difference_as_percent_of_the_mean_size": 1.5, "mean_absolute_difference_in_changes_between_members_as_percent_of_their_mean_size": 1.1}, "HSE06 against r²SCAN": {"on_each_member's_sign": {"agree": 3, "disagree": 0}, "on_each_pair's_order": {"agree": 3, "disagree": 0}, "mean_difference": -0.121, "mean_absolute_difference_as_percent_of_the_mean_size": 45.0, "mean_absolute_difference_in_changes_between_members_as_percent_of_their_mean_size": 31.3}}}, {"quantity": "the change in the gap once the lattice is free, in eV", "methods_and_checks": ["Plane-wave PAW calculations in VASP 6.6.1 (our patched build) of ordered supercells with the undoped lattice, on r²SCAN's structures (with rVV10 in a layered host), with no spin–orbit coupling. Our own script unfolds their bands onto the host's. None of these functionals has the carriers' dynamical screening, which narrows a real doped crystal's gap, and only the hybrid has part of their exchange. The gap's narrowing by carriers missed our check: for Si in β-Ga₂O₃ and Zn in GaAs, HSE06 gave only about 12% of that inferred from measurements, and the meta-GGAs about 5%. For 11 isovalent dopants in tetrahedral hosts and In₂O₃, HSE06's change of gap, with the lattice free, always had the measured sign, and a median error of 0.02 eV, or 18% (15 to 34% in the meta-GGAs). It missed our check on the differences between one host's dopants. The array's shape matters. For 147 dopants in two shapes of cell, scaled to one concentration, r²SCAN's change of gap differed by a median of 0.012 eV (28% of it), and for one in ten by over 0.04 eV, or more than its own size. The edges are the host's own, at Γ and at Γ, and each is the mean of any states that the dopant splits, at one k-point of the cell. Its own states, a split-off one or another valley may lie further into the gap. To that is added the undoped host's change of gap, in r²SCAN, under the strain that would free the doped cell."], "members": [{"member": "1.39% of the O sites (5.9×10²⁰ cm⁻³)", "r²SCAN": 0.11, "TASK": 0.078, "LAK": 0.109}, {"member": "2.08% of the O sites (8.8×10²⁰ cm⁻³)", "note": "Another site or form lies close, and the other methods might prefer it.", "HSE06": 0.077, "r²SCAN": 0.167, "TASK": 0.118, "LAK": 0.164}, {"member": "2.78% of the O sites (1.2×10²¹ cm⁻³)", "note": "Another site or form lies close, and the other methods might prefer it.", "HSE06": 0.107, "r²SCAN": 0.21, "TASK": 0.145, "LAK": 0.205}, {"member": "6.25% of the O sites (2.6×10²¹ cm⁻³)", "note": "Another site or form lies close, and the other methods might prefer it. In HSE06, r²SCAN, TASK and LAK its effect on the Fermi level is uncertain. In HSE06, r²SCAN, TASK and LAK it mixes so much with the band that its mass is rough.", "HSE06": 0.241, "r²SCAN": 0.409, "TASK": 0.307, "LAK": 0.406}], "agreement": {"margin": 0.01, "all methods": {"on_each_member's_sign": {"agree": 4, "disagree": 0}, "on_each_pair's_order": {"agree": 6, "disagree": 0}}, "TASK against r²SCAN": {"on_each_member's_sign": {"agree": 4, "disagree": 0}, "on_each_pair's_order": {"agree": 6, "disagree": 0}, "mean_difference": -0.062, "mean_absolute_difference_as_percent_of_the_mean_size": 27.7, "mean_absolute_difference_in_changes_between_members_as_percent_of_their_mean_size": 24.0}, "LAK against r²SCAN": {"on_each_member's_sign": {"agree": 4, "disagree": 0}, "on_each_pair's_order": {"agree": 6, "disagree": 0}, "mean_difference": -0.003, "mean_absolute_difference_as_percent_of_the_mean_size": 1.3, "mean_absolute_difference_in_changes_between_members_as_percent_of_their_mean_size": 1.3}, "HSE06 against r²SCAN": {"on_each_member's_sign": {"agree": 3, "disagree": 0}, "on_each_pair's_order": {"agree": 3, "disagree": 0}, "mean_difference": -0.12, "mean_absolute_difference_as_percent_of_the_mean_size": 45.9, "mean_absolute_difference_in_changes_between_members_as_percent_of_their_mean_size": 32.2}}}, {"quantity": "the Fermi level's depth into the conduction band, in eV", "methods_and_checks": ["Plane-wave PAW calculations in VASP 6.6.1 (our patched build) of ordered supercells with the undoped lattice, on r²SCAN's structures (with rVV10 in a layered host), with no spin–orbit coupling. Our own script unfolds their bands onto the host's. The rise of the absorption edge, or of the Fermi level over the valence edge, missed our check: for 10 donors in oxides and GaN, HSE06's was always above the measured one, by a median of 0.24 eV, or 82%, and the meta-GGAs' by 0.23 to 0.29 eV. It had the right order in 39 of the 41 pairs of one lab's samples that differ by over 0.05 eV. Between two shapes of cell, for 120 donors and acceptors in r²SCAN, the dopant's effect on the Fermi level differed by a median of 0.006 eV (2% of its depth), and for one in ten by over 0.04 eV (9%). Its effect on the mass differed by under 4% of the mass for nine in ten."], "members": [{"member": "1.39% of the O sites (5.9×10²⁰ cm⁻³)", "r²SCAN": 0.776, "TASK": 0.709, "LAK": 0.748}, {"member": "2.08% of the O sites (8.8×10²⁰ cm⁻³)", "note": "Another site or form lies close, and the other methods might prefer it.", "HSE06": 0.885, "r²SCAN": 0.9, "TASK": 0.84, "LAK": 0.874}, {"member": "2.78% of the O sites (1.2×10²¹ cm⁻³)", "note": "Another site or form lies close, and the other methods might prefer it.", "HSE06": 0.983, "r²SCAN": 0.982, "TASK": 0.924, "LAK": 0.957}, {"member": "6.25% of the O sites (2.6×10²¹ cm⁻³)", "note": "Another site or form lies close, and the other methods might prefer it. In HSE06, r²SCAN, TASK and LAK its effect on the Fermi level is uncertain. In HSE06, r²SCAN, TASK and LAK it mixes so much with the band that its mass is rough.", "HSE06": 1.17, "r²SCAN": 1.122, "TASK": 1.054, "LAK": 1.095}], "agreement": {"margin": 0.03, "all methods": {"on_each_member's_sign": {"agree": 4, "disagree": 0}, "on_each_pair's_order": {"agree": 6, "disagree": 0}}, "TASK against r²SCAN": {"on_each_member's_sign": {"agree": 4, "disagree": 0}, "on_each_pair's_order": {"agree": 6, "disagree": 0}, "mean_difference": -0.0633, "mean_absolute_difference_as_percent_of_the_mean_size": 6.7, "mean_absolute_difference_in_changes_between_members_as_percent_of_their_mean_size": 3.3}, "LAK against r²SCAN": {"on_each_member's_sign": {"agree": 4, "disagree": 0}, "on_each_pair's_order": {"agree": 6, "disagree": 0}, "mean_difference": -0.0265, "mean_absolute_difference_as_percent_of_the_mean_size": 2.8, "mean_absolute_difference_in_changes_between_members_as_percent_of_their_mean_size": 0.9}, "HSE06 against r²SCAN": {"on_each_member's_sign": {"agree": 3, "disagree": 0}, "on_each_pair's_order": {"agree": 3, "disagree": 0}, "mean_difference": 0.0113, "mean_absolute_difference_as_percent_of_the_mean_size": 2.1, "mean_absolute_difference_in_changes_between_members_as_percent_of_their_mean_size": 28.4}}}, {"quantity": "the electrons' optical mass, in free electron masses", "methods_and_checks": ["Plane-wave PAW calculations in VASP 6.6.1 (our patched build) of ordered supercells with the undoped lattice, on r²SCAN's structures (with rVV10 in a layered host), with no spin–orbit coupling. Our own script unfolds their bands onto the host's. The masses missed our check against measured plasma energies: for 10 pairs of host and dopant, HSE06's median error was 32%, and the meta-GGAs' 19 to 34%. In HSE06, Mo in In₂O₃ got no mass, and counts as a miss. P in Ge was within 1%, Sn in In₂O₃ about 10% too light, C in GaAs 45% too heavy, and Nb in SrTiO₃ 65% too light. Two labs' masses for Al in ZnO themselves differ by a factor of 1.8. Between two shapes of cell, for 120 donors and acceptors in r²SCAN, the dopant's effect on the Fermi level differed by a median of 0.006 eV (2% of its depth), and for one in ten by over 0.04 eV (9%). Its effect on the mass differed by under 4% of the mass for nine in ten."], "members": [{"member": "1.39% of the O sites (5.9×10²⁰ cm⁻³)", "r²SCAN": 0.424, "TASK": 0.43, "LAK": 0.428}, {"member": "2.08% of the O sites (8.8×10²⁰ cm⁻³)", "note": "Another site or form lies close, and the other methods might prefer it.", "HSE06": 0.454, "r²SCAN": 0.478, "TASK": 0.479, "LAK": 0.481}, {"member": "2.78% of the O sites (1.2×10²¹ cm⁻³)", "note": "Another site or form lies close, and the other methods might prefer it.", "HSE06": 0.507, "r²SCAN": 0.542, "TASK": 0.54, "LAK": 0.544}, {"member": "6.25% of the O sites (2.6×10²¹ cm⁻³)", "note": "Another site or form lies close, and the other methods might prefer it. In HSE06, r²SCAN, TASK and LAK its effect on the Fermi level is uncertain. In HSE06, r²SCAN, TASK and LAK it mixes so much with the band that its mass is rough.", "HSE06": 1.01, "r²SCAN": 1.14, "TASK": 1.19, "LAK": 1.15}], "agreement": {"margin": 0.08, "all methods": {"on_each_member's_sign": {"agree": 4, "disagree": 0}, "on_each_pair's_order": {"agree": 4, "disagree": 0, "too_close_to_tell": 2}}, "TASK against r²SCAN": {"on_each_member's_sign": {"agree": 4, "disagree": 0}, "on_each_pair's_order": {"agree": 4, "disagree": 0, "too_close_to_tell": 2}, "mean_difference": 0.0138, "mean_absolute_difference_as_percent_of_the_mean_size": 2.3, "mean_absolute_difference_in_changes_between_members_as_percent_of_their_mean_size": 7.3}, "LAK against r²SCAN": {"on_each_member's_sign": {"agree": 4, "disagree": 0}, "on_each_pair's_order": {"agree": 4, "disagree": 0, "too_close_to_tell": 2}, "mean_difference": 0.00475, "mean_absolute_difference_as_percent_of_the_mean_size": 0.7, "mean_absolute_difference_in_changes_between_members_as_percent_of_their_mean_size": 1.1}, "HSE06 against r²SCAN": {"on_each_member's_sign": {"agree": 3, "disagree": 0}, "on_each_pair's_order": {"agree": 2, "disagree": 0, "too_close_to_tell": 1}, "mean_difference": -0.063, "mean_absolute_difference_as_percent_of_the_mean_size": 8.7, "mean_absolute_difference_in_changes_between_members_as_percent_of_their_mean_size": 16.0}}}, {"quantity": "the electrons' optical mass over that of the undoped host's rigid bands with as many, less one, in %", "methods_and_checks": ["Plane-wave PAW calculations in VASP 6.6.1 (our patched build) of ordered supercells with the undoped lattice, on r²SCAN's structures (with rVV10 in a layered host), with no spin–orbit coupling. Our own script unfolds their bands onto the host's. Between two shapes of cell, for 120 donors and acceptors in r²SCAN, the dopant's effect on the Fermi level differed by a median of 0.006 eV (2% of its depth), and for one in ten by over 0.04 eV (9%). Its effect on the mass differed by under 4% of the mass for nine in ten."], "members": [{"member": "1.39% of the O sites (5.9×10²⁰ cm⁻³)", "r²SCAN": 7.0, "TASK": 8.0, "LAK": 8.0}, {"member": "2.08% of the O sites (8.8×10²⁰ cm⁻³)", "note": "Another site or form lies close, and the other methods might prefer it.", "HSE06": 8.0, "r²SCAN": 9.0, "TASK": 11.0, "LAK": 10.0}, {"member": "2.78% of the O sites (1.2×10²¹ cm⁻³)", "note": "Another site or form lies close, and the other methods might prefer it.", "HSE06": 13.0, "r²SCAN": 15.0, "TASK": 18.0, "LAK": 16.0}, {"member": "6.25% of the O sites (2.6×10²¹ cm⁻³)", "note": "Another site or form lies close, and the other methods might prefer it. In HSE06, r²SCAN, TASK and LAK its effect on the Fermi level is uncertain. In HSE06, r²SCAN, TASK and LAK it mixes so much with the band that its mass is rough.", "HSE06": 83.0, "r²SCAN": 95.0, "TASK": 113.0, "LAK": 98.0}], "agreement": {"margin": 8.0, "all methods": {"on_each_member's_sign": {"agree": 2, "disagree": 0, "too_close_to_tell": 2}, "on_each_pair's_order": {"agree": 3, "disagree": 0, "too_close_to_tell": 3}}, "TASK against r²SCAN": {"on_each_member's_sign": {"agree": 3, "disagree": 0, "too_close_to_tell": 1}, "on_each_pair's_order": {"agree": 3, "disagree": 0, "too_close_to_tell": 3}, "mean_difference": 6.0, "mean_absolute_difference_as_percent_of_the_mean_size": 19.0, "mean_absolute_difference_in_changes_between_members_as_percent_of_their_mean_size": 19.3}, "LAK against r²SCAN": {"on_each_member's_sign": {"agree": 3, "disagree": 0, "too_close_to_tell": 1}, "on_each_pair's_order": {"agree": 3, "disagree": 0, "too_close_to_tell": 3}, "mean_difference": 1.5, "mean_absolute_difference_as_percent_of_the_mean_size": 4.8, "mean_absolute_difference_in_changes_between_members_as_percent_of_their_mean_size": 2.2}, "HSE06 against r²SCAN": {"on_each_member's_sign": {"agree": 2, "disagree": 0, "too_close_to_tell": 1}, "on_each_pair's_order": {"agree": 2, "disagree": 0, "too_close_to_tell": 1}, "mean_difference": -5.0, "mean_absolute_difference_as_percent_of_the_mean_size": 12.6, "mean_absolute_difference_in_changes_between_members_as_percent_of_their_mean_size": 12.8}}}, {"quantity": "the rise of the vertical absorption edge with electrons, at the undoped lattice, in eV", "methods_and_checks": ["Plane-wave PAW calculations in VASP 6.6.1 (our patched build) of ordered supercells with the undoped lattice, on r²SCAN's structures (with rVV10 in a layered host), with no spin–orbit coupling. Our own script unfolds their bands onto the host's. None of these functionals has the carriers' dynamical screening, which narrows a real doped crystal's gap, and only the hybrid has part of their exchange. The rise of the absorption edge, or of the Fermi level over the valence edge, missed our check: for 10 donors in oxides and GaN, HSE06's was always above the measured one, by a median of 0.24 eV, or 82%, and the meta-GGAs' by 0.23 to 0.29 eV. It had the right order in 39 of the 41 pairs of one lab's samples that differ by over 0.05 eV."], "members": [{"member": "1.39% of the O sites (5.9×10²⁰ cm⁻³)", "r²SCAN": 0.977, "TASK": 0.88, "LAK": 0.947}, {"member": "2.08% of the O sites (8.8×10²⁰ cm⁻³)", "note": "Another site or form lies close, and the other methods might prefer it.", "HSE06": 1.083, "r²SCAN": 1.183, "TASK": 1.076, "LAK": 1.154}, {"member": "2.78% of the O sites (1.2×10²¹ cm⁻³)", "note": "Another site or form lies close, and the other methods might prefer it.", "HSE06": 1.235, "r²SCAN": 1.331, "TASK": 1.212, "LAK": 1.301}, {"member": "6.25% of the O sites (2.6×10²¹ cm⁻³)", "note": "Another site or form lies close, and the other methods might prefer it. In HSE06, r²SCAN, TASK and LAK its effect on the Fermi level is uncertain. In HSE06, r²SCAN, TASK and LAK it mixes so much with the band that its mass is rough.", "HSE06": 1.655, "r²SCAN": 1.765, "TASK": 1.601, "LAK": 1.735}], "agreement": {"margin": 0.03, "all methods": {"on_each_member's_sign": {"agree": 4, "disagree": 0}, "on_each_pair's_order": {"agree": 6, "disagree": 0}}, "TASK against r²SCAN": {"on_each_member's_sign": {"agree": 4, "disagree": 0}, "on_each_pair's_order": {"agree": 6, "disagree": 0}, "mean_difference": -0.122, "mean_absolute_difference_as_percent_of_the_mean_size": 9.3, "mean_absolute_difference_in_changes_between_members_as_percent_of_their_mean_size": 8.5}, "LAK against r²SCAN": {"on_each_member's_sign": {"agree": 4, "disagree": 0}, "on_each_pair's_order": {"agree": 6, "disagree": 0}, "mean_difference": -0.0297, "mean_absolute_difference_as_percent_of_the_mean_size": 2.3, "mean_absolute_difference_in_changes_between_members_as_percent_of_their_mean_size": 0.1}, "HSE06 against r²SCAN": {"on_each_member's_sign": {"agree": 3, "disagree": 0}, "on_each_pair's_order": {"agree": 3, "disagree": 0}, "mean_difference": -0.102, "mean_absolute_difference_as_percent_of_the_mean_size": 7.2, "mean_absolute_difference_in_changes_between_members_as_percent_of_their_mean_size": 2.4}}}, {"quantity": "the lattice's mean linear strain over the dopants' density, in Å³", "methods_and_checks": ["r²SCAN in VASP 6.6.1 (our patched build): the stress of an ordered supercell, relaxed at the undoped lattice, over the host's stiffness. Against measured lattices, for 17 dopants in Si, Ge, diamond, GaAs, GaSb and two oxides, the median error in the strain over the dopants' density was 0.25 Å³, or 9%, with every sign right, which passed our check. In those oxides, Nb's in SrTiO₃ was 1% too large, and Sn's in In₂O₃ 37% too small. It has no layered host."], "members": [{"member": "1.39% of the O sites (5.9×10²⁰ cm⁻³)", "r²SCAN": 0.95}, {"member": "2.08% of the O sites (8.8×10²⁰ cm⁻³)", "note": "Another site or form lies close, and the other methods might prefer it.", "r²SCAN": 0.69}, {"member": "2.78% of the O sites (1.2×10²¹ cm⁻³)", "note": "Another site or form lies close, and the other methods might prefer it.", "r²SCAN": 0.72}, {"member": "6.25% of the O sites (2.6×10²¹ cm⁻³)", "note": "Another site or form lies close, and the other methods might prefer it. In HSE06, r²SCAN, TASK and LAK its effect on the Fermi level is uncertain. In HSE06, r²SCAN, TASK and LAK it mixes so much with the band that its mass is rough.", "r²SCAN": 0.66}]}]}